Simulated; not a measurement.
{"formula": "Rb2Zn2AsP", "space_group": "P-6m2", "property": "point defect", "of": {"defect": "Li on Zn's site", "site": ["Zn", "1c", "1/3", "2/3", 0]}, "method": {"name": "HSE06 supercell at one k-point, with the atoms held where r²SCAN+rVV10 left them after a search in PBEsol, and corrected for its size", "program": "VASP 6.6.1, with our DFT code for the band gap and the permittivities, and pydefect 0.10.1 for the correction"}, "notes": ["Charges from +1 to −1 were calculated, in a supercell of 54 atoms whose images lie 10.8 Å apart. There, at one mean-value k-point, away from Γ, VASP relaxed eleven defect structures with PBEsol, and then, with r²SCAN+rVV10, the best at each charge that the defect held. A relaxation stops, often at its first step in the second functional, once it is predicted to gain under 4 meV more in the first or 8 meV in the second, and that gain is counted. One that runs out of steps may have up to 50 meV left. The size correction (after Kumagai and Oba) uses a static permittivity of 6.7 to 13.0 by axis. Of two sites it is on the one that is lowest at a charge of −1, by 0.10 eV in PBEsol. Its other charges were started only there, and on another site its levels may differ."], "caution": "Some of these results are doubtful; see the notes after them.", "values": {"stable_charges": null, "transition_levels": null}, "structure": {"cell": {"a": 4.144, "c": 10.777}, "sites": [["Rb", "2g", 0, 0, 0.2472], ["Zn", "1c", "1/3", "2/3", 0], ["Zn", "1f", "2/3", "1/3", 0.5], ["As", "1d", "1/3", "2/3", 0.5], ["P", "1e", "2/3", "1/3", 0]], "relaxed_in": "r²SCAN+rVV10", "starting_structure": "a calculated one from the Open Quantum Materials Database"}, "ground_state": {"method": "r²SCAN+rVV10", "program": "our DFT code", "energy_above_hull_meV_per_atom": 7, "magnetic_order": "none"}, "notes_on_the_results": {"notes": ["VASP then ran HSE06 on two of the defect's structures and on the perfect cell, with the atoms held. Those are the states that were stable in r²SCAN or might become so, and the hybrid hasn't tested any other charge. The valence-band top is the perfect cell's highest level, moved by r²SCAN's step from its k-point to the true top, and the gap of 1.2 eV is HSE06's by our DFT code.", "Its levels in HSE06 aren't settled, since not every run finished soundly.", "Counting from the valence-band top, the study from r²SCAN+rVV10's energies, in the same gap, has (0/−1) shallow, about 0.047 eV from the valence-band top by a hydrogen-like model.", "These further numbers aren't settled. HSE06 has only a state at a charge of −1, and so no level.", "The remaining notes are on the crystal's structure and ground state.", "At its size, the gap in r²SCAN+rVV10 is typically 20 to 40% too narrow, by our tests, and can be under half the real one."], "on_the_method": {"known_error": "Only two deep acceptors' levels were checked, which were 0.06 and 0.13 eV deeper than measured."}}, "run_times": {"this_property": ["Our DFT code, r²SCAN single point, 2 runs (6 atoms): 12 s (324 k-points) and 13 s (108 k-points) on 4 vCPUs (Intel Xeon).", "Our DFT code, r²SCAN single point with band energies, 3 runs (6 atoms): from 11 s (192 k-points, bands at 3 k-points) to 33 s (192 k-points, bands at 87 k-points) on 4 vCPUs (Intel Xeon), summing to 56 s.", "Our DFT code, HSE06 single point with band energies (6 atoms, 147 k-points, bands at 1 k-point): 38 s on 16 vCPUs (Intel Xeon).", "Our DFT code, r²SCAN DFPT Γ-point phonons, permittivity and Born charges with their ground state (6 atoms, 192 k-points, 3,200-point k-mesh for the density and further k-points of its own for the field's response): 1.7 min on 16 vCPUs (Intel Xeon).", "pydefect, finite-size charge corrections, 11 runs: 2 to 3 s each on 4 vCPUs, summing to 27 s.", "Its runs, timed or not, include those on the perfect crystal, and the semilocal search for the defect's structures."]}}